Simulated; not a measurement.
{"material": "AgMg(110) on TiSi₂(111) (C54 structure)", "family": "metal films on silicides and a germanide", "design": {"metal": "AgMg(110)", "substrate": "TiSi2(111)"}, "interface": "AgMg(110) on TiSi₂(111) (C54 structure)", "metal_structure": "caesium chloride", "model": "A clean film on a clean face, at 0 K. It is strained to a common cell with at least six of its atoms to a layer, and never to a smaller one or a multiple of that, even where the two lattices match, so it usually meets the face at many different sites. The work of adhesion is the work to part them, or twice the metal's surface energy if that is less. The contact angle follows from it by the Young–Dupré equation.", "method": "r²SCAN+rVV10 with PAW at 450 eV, in the DFT code. The learned potential PET-MAD searched for the face's reconstruction and the film's placing, and DFT relaxed the lowest that it found, with the ceramic's lower half held and the film's outer layers rigid. There is no dipole correction. Each material's crystal and surface energy, and an insulator's band edges, were calculated once beforehand, and aren't among this design's timed runs.", "check_against_measurements": {"summary": "No measurement of wetting was found for these crystals, so the values are unchecked. On insulating oxides and halides, the same method's changes were 0.73 J/m² off, against 0.84 for predicting none.", "properties": {}}, "warnings": ["The film is perfectly ordered, and none of its elements is let gather at a face. Its contact angle is only formal."], "work_of_adhesion_J_per_m2": 1.57, "work_to_part_J_per_m2": 1.57, "work_to_part_before_sides_relax_J_per_m2": 1.83, "work_to_part_by_PET_MAD_J_per_m2": 1.45, "given_back_as_sides_relax_J_per_m2": {"film": 0.14, "ceramic": 0.12}, "contact_angle_degrees": 64, "metal_surface_energy_J_per_m2": 1.09, "ceramic_surface_energy_mean_of_both_faces_J_per_m2": 1.87, "first_layer_above_highest_ceramic_atom_angstrom": 1.91, "first_layer_to_nearest_ceramic_atom": {"Ag–Si": {"least_angstrom": 2.44, "mean_angstrom": 2.62, "film_atoms": 6, "film_atoms_near_the_least": 6, "near_means_within_angstrom": 0.35}, "Ag–Ti": {"least_angstrom": 3.13, "mean_angstrom": 3.42, "film_atoms": 6, "film_atoms_near_the_least": 3, "near_means_within_angstrom": 0.35}, "Mg–Si": {"least_angstrom": 2.57, "mean_angstrom": 2.71, "film_atoms": 6, "film_atoms_near_the_least": 6, "near_means_within_angstrom": 0.35}, "Mg–Ti": {"least_angstrom": 3.06, "mean_angstrom": 3.38, "film_atoms": 6, "film_atoms_near_the_least": 3, "near_means_within_angstrom": 0.35}}, "in_the_top_angstrom_of_a_cell_of_the_bare_face": "2 Si and 1 Ti", "area_angstrom2": 89.8, "film_principal_strains": [0.0212, -0.0408], "angle_as_laid_between_film_shortest_in_plane_bond_and_face_shortest_repeat_degrees": 33.5, "k_mesh": [5, 2, 1], "crystals": ["TiSi₂ is indexed in Fddd, with a = 4.771 Å, b = 8.210 Å, c = 8.514 Å, as DFT relaxed it. It started from the Crystallography Open Database's entry 1532210, which PET-MAD relaxed first.", "AgMg is indexed in Pm-3m, with a = 3.288 Å, as DFT relaxed it. It started from the Crystallography Open Database's entry 1509456, which PET-MAD relaxed first."], "structure_relaxed_by_PET_MAD": {"cell_angstrom": [[4.748, 0.0, 0.0], [0.046, 18.921, 0.0], [0.0, 0.0, 30.316]], "elements": ["Si", "Si", "Si", "Si", "Si", "Si", "Si", "Si", "Ti", "Ti", "Ti", "Ti", "Ti", "Ti", "Ti", "Ti", "Si", "Si", "Si", "Si", "Si", "Si", "Si", "Si", "Si", "Si", "Si", "Si", "Si", "Si", "Si", "Si", "Ti", "Ti", "Ti", "Ti", "Ti", "Ti", "Ti", "Ti", "Si", "Si", "Si", "Si", "Si", "Si", "Si", "Si", "Si", "Si", "Si", "Si", "Si", "Si", "Si", "Si", "Ti", "Ti", "Ti", "Ti", "Ti", "Ti", "Ti", "Ti", "Si", "Si", "Si", "Si", "Si", "Si", "Si", "Si", "Mg", "Mg", "Mg", "Mg", "Mg", "Mg", "Ag", "Ag", "Ag", "Ag", "Ag", "Ag", "Mg", "Mg", "Mg", "Mg", "Mg", "Mg", "Ag", "Ag", "Ag", "Ag", "Ag", "Ag", "Mg", "Mg", "Mg", "Mg", "Mg", "Mg", "Ag", "Ag", "Ag", "Ag", "Ag", "Ag", "Mg", "Mg", "Mg", "Mg", "Mg", "Mg", "Ag", "Ag", "Ag", "Ag", "Ag", "Ag"], "positions_angstrom": [[1.076, 2.64, 5.5], [2.275, 7.371, 5.5], [3.473, 12.101, 5.5], [4.672, 16.831, 5.5], [2.355, 0.714, 6.138], [3.554, 5.444, 6.138], [4.752, 10.174, 6.138], [1.203, 14.905, 6.138], [3.512, 2.984, 6.47], [4.711, 7.714, 6.47], [1.161, 12.444, 6.47], [2.36, 17.175, 6.47], [4.685, 0.208, 7.251], [1.135, 4.938, 7.251], [2.334, 9.668, 7.251], [3.532, 14.399, 7.251], [1.142, 2.415, 7.841], [2.341, 7.145, 7.841], [3.539, 11.876, 7.841], [4.738, 16.606, 7.841], [3.533, 4.353, 8.609], [4.731, 9.083, 8.609], [1.182, 13.813, 8.609], [2.38, 18.543, 8.609], [3.456, 1.83, 8.888], [4.654, 6.56, 8.888], [1.105, 11.29, 8.888], [2.304, 16.021, 8.888], [1.099, 3.791, 9.843], [2.298, 8.522, 9.843], [3.496, 13.252, 9.843], [4.694, 17.982, 9.843], [1.129, 1.25, 10.164], [2.328, 5.981, 10.164], [3.526, 10.711, 10.164], [4.725, 15.441, 10.164], [3.494, 3.161, 11.071], [4.676, 7.903, 11.084], [1.135, 12.627, 11.086], [2.355, 17.358, 11.082], [3.541, 0.627, 11.403], [4.727, 5.364, 11.391], [1.167, 10.072, 11.36], [2.393, 14.813, 11.406], [1.171, 2.586, 12.361], [2.339, 7.336, 12.381], [3.545, 12.045, 12.377], [4.78, 16.767, 12.374], [1.093, 0.082, 12.625], [2.249, 4.838, 12.567], [3.474, 9.538, 12.657], [4.668, 14.265, 12.655], [3.493, 1.984, 13.428], [4.649, 6.732, 13.409], [1.116, 11.403, 13.329], [2.352, 16.204, 13.408], [4.671, 4.231, 13.919], [1.114, 8.932, 14.049], [2.295, 13.651, 13.952], [3.597, 18.411, 13.98], [1.049, 1.381, 14.798], [2.354, 6.072, 14.767], [3.425, 10.871, 14.83], [4.875, 15.566, 14.811], [2.266, 3.592, 14.859], [3.394, 8.393, 15.27], [4.385, 13.215, 15.498], [1.245, 17.802, 15.18], [3.424, 1.516, 15.829], [4.776, 6.46, 15.792], [1.058, 11.295, 15.639], [2.58, 15.659, 15.727], [6.489, 0.506, 17.762], [6.634, 3.717, 17.552], [6.741, 6.929, 17.677], [6.834, 10.025, 17.707], [6.615, 13.297, 17.43], [6.384, 16.487, 17.979], [4.328, 2.246, 17.993], [4.199, 5.229, 17.92], [4.402, 8.55, 17.765], [4.341, 11.667, 17.838], [4.133, 14.816, 17.793], [4.098, 17.806, 17.043], [4.152, 0.539, 20.099], [4.19, 3.755, 20.233], [4.205, 6.933, 20.144], [4.219, 10.082, 20.152], [4.208, 13.234, 20.144], [4.165, 16.394, 20.109], [6.553, 2.167, 20.012], [6.58, 5.324, 19.999], [6.563, 8.492, 20.016], [6.59, 11.696, 19.958], [6.574, 14.749, 20.04], [6.562, 17.974, 20.237], [6.542, 0.608, 22.491], [6.55, 3.761, 22.491], [6.558, 6.915, 22.491], [6.565, 10.068, 22.491], [6.573, 13.222, 22.491], [6.58, 16.375, 22.491], [4.172, 2.184, 22.491], [4.18, 5.338, 22.491], [4.188, 8.492, 22.491], [4.195, 11.645, 22.491], [4.203, 14.798, 22.491], [4.211, 17.952, 22.491], [4.168, 0.608, 24.816], [4.176, 3.761, 24.816], [4.184, 6.915, 24.816], [4.191, 10.068, 24.816], [4.199, 13.222, 24.816], [4.207, 16.375, 24.816], [6.546, 2.184, 24.816], [6.554, 5.338, 24.816], [6.561, 8.492, 24.816], [6.569, 11.645, 24.816], [6.577, 14.798, 24.816], [6.584, 17.952, 24.816]]}, "structure_relaxed_by_DFT": {"cell_angstrom": [[4.748, 0.0, 0.0], [0.046, 18.921, 0.0], [0.0, 0.0, 30.316]], "elements": ["Si", "Si", "Si", "Si", "Si", "Si", "Si", "Si", "Ti", "Ti", "Ti", "Ti", "Ti", "Ti", "Ti", "Ti", "Si", "Si", "Si", "Si", "Si", "Si", "Si", "Si", "Si", "Si", "Si", "Si", "Si", "Si", "Si", "Si", "Ti", "Ti", "Ti", "Ti", "Ti", "Ti", "Ti", "Ti", "Si", "Si", "Si", "Si", "Si", "Si", "Si", "Si", "Si", "Si", "Si", "Si", "Si", "Si", "Si", "Si", "Ti", "Ti", "Ti", "Ti", "Ti", "Ti", "Ti", "Ti", "Si", "Si", "Si", "Si", "Si", "Si", "Si", "Si", "Mg", "Mg", "Mg", "Mg", "Mg", "Mg", "Ag", "Ag", "Ag", "Ag", "Ag", "Ag", "Mg", "Mg", "Mg", "Mg", "Mg", "Mg", "Ag", "Ag", "Ag", "Ag", "Ag", "Ag", "Mg", "Mg", "Mg", "Mg", "Mg", "Mg", "Ag", "Ag", "Ag", "Ag", "Ag", "Ag", "Mg", "Mg", "Mg", "Mg", "Mg", "Mg", "Ag", "Ag", "Ag", "Ag", "Ag", "Ag"], "positions_angstrom": [[1.076, 2.64, 5.5], [2.275, 7.371, 5.5], [3.473, 12.101, 5.5], [4.672, 16.831, 5.5], [2.355, 0.714, 6.138], [3.554, 5.444, 6.138], [4.752, 10.174, 6.138], [1.203, 14.905, 6.138], [3.512, 2.984, 6.47], [4.711, 7.714, 6.47], [1.161, 12.444, 6.47], [2.36, 17.175, 6.47], [4.685, 0.208, 7.251], [1.135, 4.938, 7.251], [2.334, 9.668, 7.251], [3.532, 14.399, 7.251], [1.142, 2.415, 7.841], [2.341, 7.145, 7.841], [3.539, 11.876, 7.841], [4.738, 16.606, 7.841], [3.533, 4.353, 8.609], [4.731, 9.083, 8.609], [1.182, 13.813, 8.609], [2.38, 18.543, 8.609], [3.456, 1.83, 8.888], [4.654, 6.56, 8.888], [1.105, 11.29, 8.888], [2.304, 16.021, 8.888], [1.099, 3.791, 9.843], [2.298, 8.522, 9.843], [3.496, 13.252, 9.843], [4.694, 17.982, 9.843], [1.129, 1.25, 10.164], [2.328, 5.981, 10.164], [3.526, 10.711, 10.164], [4.725, 15.441, 10.164], [3.474, 3.167, 11.056], [4.655, 7.897, 11.064], [1.121, 12.629, 11.076], [2.343, 17.36, 11.076], [3.53, 0.631, 11.398], [4.715, 5.363, 11.39], [1.154, 10.07, 11.36], [2.372, 14.815, 11.407], [1.151, 2.596, 12.348], [2.324, 7.343, 12.364], [3.523, 12.058, 12.368], [4.772, 16.774, 12.368], [1.088, 0.086, 12.638], [2.259, 4.827, 12.566], [3.471, 9.532, 12.654], [4.654, 14.257, 12.67], [3.51, 1.994, 13.418], [4.638, 6.737, 13.405], [1.098, 11.398, 13.325], [2.364, 16.196, 13.418], [4.663, 4.228, 13.934], [1.092, 8.925, 14.055], [2.269, 13.634, 13.971], [3.563, 18.409, 13.973], [1.035, 1.386, 14.826], [2.337, 6.067, 14.768], [3.445, 10.864, 14.824], [4.866, 15.581, 14.821], [2.288, 3.587, 14.851], [3.408, 8.384, 15.2], [4.405, 13.222, 15.46], [1.232, 17.822, 15.168], [3.419, 1.516, 15.78], [4.779, 6.439, 15.767], [1.1, 11.316, 15.624], [2.578, 15.668, 15.737], [6.507, 0.492, 17.749], [6.602, 3.736, 17.542], [6.712, 6.941, 17.679], [6.815, 10.047, 17.715], [6.613, 13.308, 17.446], [6.39, 16.466, 17.993], [4.338, 2.223, 17.926], [4.162, 5.238, 17.897], [4.393, 8.601, 17.693], [4.333, 11.671, 17.801], [4.144, 14.796, 17.766], [4.101, 17.771, 17.051], [4.156, 0.542, 20.05], [4.178, 3.743, 20.188], [4.188, 6.94, 20.094], [4.199, 10.083, 20.113], [4.187, 13.232, 20.102], [4.156, 16.382, 20.071], [6.546, 2.173, 19.999], [6.558, 5.317, 19.998], [6.542, 8.494, 20.014], [6.569, 11.692, 19.969], [6.549, 14.727, 20.048], [6.57, 17.983, 20.212], [6.548, 0.605, 22.445], [6.555, 3.759, 22.445], [6.563, 6.912, 22.445], [6.571, 10.066, 22.445], [6.578, 13.219, 22.445], [6.586, 16.373, 22.445], [4.178, 2.182, 22.445], [4.186, 5.335, 22.445], [4.193, 8.489, 22.445], [4.201, 11.642, 22.445], [4.208, 14.796, 22.445], [4.216, 17.949, 22.445], [4.174, 0.605, 24.77], [4.182, 3.759, 24.77], [4.189, 6.912, 24.77], [4.197, 10.066, 24.77], [4.205, 13.219, 24.77], [4.212, 16.373, 24.77], [6.552, 2.182, 24.77], [6.559, 5.335, 24.77], [6.567, 8.489, 24.77], [6.575, 11.642, 24.77], [6.582, 14.796, 24.77], [6.59, 17.949, 24.77]]}, "run_times": ["search of a film's placings with PET-MAD (120 atoms): 75 s on 16 vCPUs (AMD EPYC).", "r²SCAN+rVV10 relaxation of a slab, 5 runs (48 to 120 atoms): 33 to 439 s each on 16 vCPUs (AMD EPYC)."]}